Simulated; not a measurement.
{"what": "Modifying a surface, as before an etch: added S, on bare Al(110)", "coverage": "8 S atoms in the cell, which is 8.9 per nm², or 1 for each (1×1) cell of the unreconstructed face", "series": "The coverage changes, through 1, 2, 4, 6, 8, 12 and 16 in the cell.", "method": "Plane-wave PAW DFT in our DFT code, with a smooth cutoff centred on 570 eV, a shifted 3×4 mesh, a dipole correction, and Gaussian smearing of 0.2 eV, extrapolated to zero. Slabs and gases were relaxed in r²SCAN+rVV10. RPBE and rev-vdW-DF2 are single points on the r²SCAN+rVV10 structures and lattice, and of those only rev-vdW-DF2 has dispersion. The cell keeps the untreated lattice, so a modified layer can be strained. Energies have no zero-point, thermal or spin–orbit terms, and none is a barrier. Each slab's energy had a search for lower electronic states, spin-polarised ones included. Each gas is the lowest of a few shapes, in each functional's own lowest spin, which needn't be the measured ground state.", "starting_surface": "Al₆₄, over 90.0 Å². The slab was cut from the bulk crystal, with 8 atomic layers. The lowest 3 are held at the bulk's places.", "search": "Basin hopping with short anneals, on the learned potentials PET-MAD-XS and PET-MAD-S (1.6), which have no spin, tried 12,615 structures, with the added atoms on the surface, in its bonds and beneath it. From the lowest, 200 more were tried on another learned potential. The lowest structures at a lower coverage (repeated at other sites) and with other added elements were also tried here, first on a learned potential. The surface's own atoms could move, but none was added or lost. A structure didn't count if a molecule had come off, if two like added atoms had bonded, if one lay among the held atoms, or if it stood over 6 Å above the starting top. DFT calculated 20 of them and relaxed 1, with PET-MAD-S choosing the optimiser's steps. DFT ranked them without spin, apart from the few that had a search for lower states. The lowest in this cell needn't be the real surface's form, nor one that it can reach.", "known_errors": "This kind's check against measurements passed for structures, and missed for energies and levels. In r²SCAN+rVV10, 25 bond lengths of adatoms on metals, Si and Ge were off by a mean 1.3% (0.03 Å), and the commonest site was right in all 30 layers, though for I on Ni(100) the lowest structure was a rebuilt one, and not the measured overlayer. It overbound H, O, Cl and I on metals by a mean 12% of the bond to the free atom (0.41 eV in 14 cases, against a mark of 8%), and by 28% in the four with a halogen. On those 14, rev-vdW-DF2 erred by 12% and RPBE by 5%. They take the lowest calculated coverage, which can be below the measured one. In r²SCAN+rVV10, eight changes of a work function, ionisation energy or electron affinity were off by a mean 38% (0.51 eV, against a mark of 25%), and 11 of 12 measured signs were right. The largest error was 87% (2.6 eV), for O on diamond, where the search found a rebuilt layer that the real surface needn't have. Against nine measured enthalpies of reactions among main-group gases, the bare electronic energies were off by a mean 2% (0.16 eV) in r²SCAN+rVV10, 8% in RPBE, 5% in rev-vdW-DF2 and 2% in HSE06. Against four of tungsten's fluorides, which also lack spin–orbit coupling, r²SCAN+rVV10 overbound by a mean 7% (0.9 eV). Removal energies haven't been checked against measurements, and aren't etch rates. They can jump by several eV between coverages, with how well the hole heals. Of about 1,600 whose remaining atoms another calculation also reached, a fifth were over 10% lower with the rest in its lowest known form. RPBE's removal energies can be far below the others'. In one test each on Si, TiN and HfO₂, relaxing the slabs in RPBE at its own volume raised them by 1, 5 and 19% (up to 0.65 eV), which closed under a fifth of that difference. A second search, twice as hard and from another seed, ended over 0.05 eV a cell above or below the first in 3 of 78 plain overlayers, and in 33 of 76 rebuilt layers. Those 33 differed by a median 3% of the mean reaction energy (0.04 eV), and four by over 10%. On the same structures and one k-point, VASP differed from our DFT code by a mean 0.7% in both 173 reaction energies (0.01 eV) and 100 removal energies (0.03 eV). Lower structures can still have been missed. A rebuilt layer's shift of levels depends on the structure that its search ended in, which all the methods share. In 76 such layers a second search moved it by a mean 22% (0.24 eV) in r²SCAN+rVV10, and by up to 2 eV, with a change of sign. It moved 78 plain overlayers' shifts by a mean 4%, and seven of those by 0.05 to 0.5 eV.", "lowest_structure_in_r²SCAN+rVV10": "Back bonds broken in the cell: 16. Added atoms that lie beneath a neighbour: 0. Atoms other than H, N, O, S and halogens that lie over 1.2 Å from the starting places that they best match: 4 Al (up to 2.3 Å). New bonds among the surface's own atoms: 4 Al–Al.", "reaction_energies_eV (negative is downhill)": [{"reaction": "1/2 S₂(g) → S(surface)", "mean_from_the_starting_surface": {"r²SCAN+rVV10": -2.7, "RPBE": -2.14, "rev-vdW-DF2": -2.59}, "methods_on_its_sign": "they agree", "mean_from_6_to_8_in_the_cell": {"r²SCAN+rVV10": -2.57, "RPBE": -1.85, "rev-vdW-DF2": -2.48}}, {"reaction": "S(g) → S(surface)", "mean_from_the_starting_surface": {"r²SCAN+rVV10": -5.12, "RPBE": -4.48, "rev-vdW-DF2": -5.05}, "methods_on_its_sign": "they agree"}, {"reaction": "H₂S(g) → S(surface) + H₂(g)", "mean_from_the_starting_surface": {"r²SCAN+rVV10": -1.88, "RPBE": -1.37, "rev-vdW-DF2": -1.82}, "methods_on_its_sign": "they agree"}], "taking_off_an_atom": {"about": "The energy to take one atom of the surface into the gas, alone or with ligands from within 5 Å. PET-MAD-S ranked up to 12 unlike atoms that have enough within that reach, mostly with only their own and the nearest others, and DFT relaxed what the easiest of those left behind. That had no further search, so each value is an upper bound on its reaction's energy in this cell. A lone atom was taken from a modified site. Bonds and moves are net changes, since a like atom can drop into the hole. Only these products were tried.", "from_this_surface": [{"leaves_as": "Al(g)", "its_unpaired_electrons_in_r²SCAN+rVV10": 1, "energy_eV": {"r²SCAN+rVV10": 3.58, "RPBE": 2.85, "rev-vdW-DF2": 3.14}, "methods_on_the_sign": "they agree", "bonds_cut": {"Al–Al": 7, "Al–S": 3}, "atoms_tried": 3, "largest_move_of_the_rest_Å": 0.33}], "from_the_starting_surface": [{"leaves_as": "Al(g)", "its_unpaired_electrons_in_r²SCAN+rVV10": 1, "energy_eV": {"r²SCAN+rVV10": 3.92, "RPBE": 3.27, "rev-vdW-DF2": 3.48}, "methods_on_the_sign": "they agree", "bonds_cut": {"Al–Al": 7}, "atoms_tried": 3, "largest_move_of_the_rest_Å": 0.09}]}, "the_modified_layer": {"about": "All in r²SCAN+rVV10, as means over each group. For the surface's own atoms, two numbers are the values before and after the modification. Bonds are judged by distance. A back bond joins two of the starting surface's atoms, other than H and terminal groups, and counts as broken once it's 25% longer or another atom has gone into it. ICOHP (more negative for a stronger covalent bond, and not a bond energy) and the bond order ICOBI come from our DFT code's own, still provisional projection, and compare only between bonds of the same elements. Bader's charges are left out where their basins are in doubt. Löwdin's depend on the projection, and show only trends.", "added_atoms": [{"atoms": "4 S, bonded to 3 Al", "height_over_those_Å": 1.32, "Bader_charge_e": -1.6, "Löwdin_charge_e": -0.31, "S–Al": {"length_Å": 2.348, "ICOHP_eV": -4.53, "ICOBI": 0.66}}, {"atoms": "4 S, bonded to 4 Al", "height_over_those_Å": 1.03, "Bader_charge_e": -1.7, "Löwdin_charge_e": -0.25, "S–Al": {"length_Å": 2.445, "range_Å": [2.28, 2.53], "ICOHP_eV": -3.58, "ICOBI": 0.49}}], "lowest_and_highest_added_atom_over_the_starting_top_Å": [0.98, 2.03], "mean_distance_to_the_nearest_like_added_atom_Å": {"S": 3.5}, "the_surface's_atoms": [{"atoms": "4 Al, bonded to 1 S of the added atoms", "rise_Å": -0.12, "Bader_charge_e": [0.07, 0.24], "change_of_Löwdin_charge_e": 0.1, "back_bonds_an_atom": {"before": 11.0, "kept": 10.0, "broken": 1.0}, "kept_back_bonds": {"to": "Al", "length_Å": [2.82, 2.859], "ICOHP_eV": [-1.78, -1.68], "ICOBI": [0.258, 0.236]}}, {"atoms": "8 Al, bonded to 3 S of the added atoms", "rise_Å": 0.56, "Bader_charge_e": [-0.07, 1.31], "change_of_Löwdin_charge_e": 0.4, "back_bonds_an_atom": {"before": 7.0, "kept": 4.5, "broken": 2.5, "new": {"Al": 1.0}}, "kept_back_bonds": {"to": "Al", "length_Å": [2.787, 2.918], "ICOHP_eV": [-2.18, -1.54], "ICOBI": [0.362, 0.223]}}], "broken_back_bonds_in_the_cell": 16}, "levels_eV": {"work_function_before_and_after": {"r²SCAN+rVV10": [4.18, 4.32], "RPBE": [4.03, 4.2], "rev-vdW-DF2": [4.26, 4.49]}, "its_change": {"r²SCAN+rVV10": 0.14, "RPBE": 0.17, "rev-vdW-DF2": 0.23}}, "other_structures": {"others_that_r²SCAN+rVV10_relaxed_to_within_0.01_to_0.2_eV_a_cell": 0}, "structure": {"about": "Relaxed in r²SCAN+rVV10, in Cartesian Å, and without its 40 deepest atoms.", "cell": [[11.281, 0.0, 0.0], [0.0, 7.977, 0.0], [0.0, 0.0, 29.0]], "added": ["S 1.30 0.00 13.85", "S 6.94 3.99 13.85", "S 6.93 0.00 13.85", "S 1.29 3.99 13.85", "S 9.61 5.98 12.79", "S 9.61 2.00 12.79", "S 3.97 2.00 12.79", "S 3.97 5.98 12.79"], "others": ["Al 0.61 2.00 12.82", "Al 0.61 5.98 12.82", "Al 6.25 5.98 12.82", "Al 6.25 2.00 12.82", "Al 2.67 3.99 11.94", "Al 8.31 7.98 11.94", "Al 8.31 3.99 11.94", "Al 2.67 7.98 11.94", "Al 4.26 5.98 10.37", "Al 9.90 5.98 10.37", "Al 4.26 1.99 10.37", "Al 9.90 1.99 10.37", "Al 1.38 5.98 10.35", "Al 1.38 1.99 10.35", "Al 7.02 1.99 10.35", "Al 7.02 5.98 10.35", "Al 8.46 7.98 9.13", "Al 2.82 3.99 9.13", "Al 8.46 3.99 9.13", "Al 2.82 7.98 9.13", "Al 11.25 7.98 9.05", "Al 5.61 7.98 9.05", "Al 5.61 3.99 9.05", "Al 11.25 3.99 9.05"]}, "run_times": ["r²SCAN+rVV10 relaxation of the starting surface in our DFT code, with other functionals' single points (64 atoms): 290 s on 16 vCPUs (AMD EPYC).", "r²SCAN+rVV10 relaxations of a gas in our DFT code, with other functionals' single points, 5 runs (1 to 3 atoms): 29 to 1,029 s each on 8 vCPUs (AMD EPYC).", "relaxations with the treatment undone, on the learned potential PET-MAD-S (1.6): 48 s on 32 vCPUs (AMD EPYC 9755).", "r²SCAN+rVV10 relaxations of the surfaces that products leave behind, in our DFT code, with other functionals' single points, 2 runs (63 to 71 atoms): 487 to 539 s each on 32 vCPUs (AMD EPYC, AMD EPYC 9755).", "basin hopping on the learned potentials PET-MAD-XS and PET-MAD-S (1.6), 2 runs (72 atoms): 767 to 1,280 s each on 16 vCPUs (AMD EPYC, Intel Xeon).", "random changes to structures, with no calculation: 5 s on 4 vCPUs (Intel Xeon).", "relaxations with a learned potential, and not DFT, 3 runs (72 atoms): 1 to 27 s each on one shared H100.", "r²SCAN+rVV10 relaxations of a coverage's candidates in our DFT code, with other functionals' single points (72 atoms): 1,007 s on 32 vCPUs (AMD EPYC)."]}